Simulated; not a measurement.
{"formula": "K2ReH9", "space_group": "P-62m", "property": "the gap and the moments in HISS, a hybrid with two range separations", "method": {"name": "a middle-range hybrid, starting from the crystal as relaxed in r²SCAN", "program": "dft", "run_in": "HISS", "in_general": "HISS has exact exchange only at middle range (Lucero et al., 2012). Spin–orbit coupling and zero-point motion are left out. Allowing for those, in our tests it usually beat HSE06 in main-group semiconductors above 1.5 eV (tetrahedral ones mostly within 0.3), copper and silver halides, and wide-gap ionic crystals, though there it stays too narrow. Narrower gaps were too wide, and transition-metal oxides' by up to 3 eV. The DFT code gives the levels and the moments, and our own scripts find the band edges among them.", "caveats": ["The authors of HISS fitted its three parameters partly to the band gaps of a small set of solids, and this crystal may have been among them."]}, "notes": ["The DFT code calculated the crystal as relaxed in r²SCAN, with no atom moved, in HISS, which has exact exchange only at middle range, on PBE: at most 36%, where two electrons are 0.8 Å apart, and none where they meet or are far apart."], "structure": {"cell": {"a": 9.508, "c": 5.516}, "sites": [["K", "3f", 0.408, 0, 0], ["K", "3g", 0.7372, 0, 0.5], ["Re", "1a", 0, 0, 0], ["Re", "2d", "1/3", "2/3", 0.5], ["H", "3f", 0.8241, 0, 0], ["H", "6i", 0.1271, 0, 0.2155], ["H", "6k", 0.1435, 0.51, 0.5], ["H", "12l", 0.2228, 0.6909, 0.2786]], "relaxed_in": "r²SCAN", "starting_structure": "a measured one from the Crystallography Open Database"}, "values": {"band_gap_by_HISS_in_eV": 6.97, "excess_of_the_least_direct_gap_over_the_band_gap_by_HISS_in_eV": 0.09}, "notes_on_the_results": {"notes": ["Band gap (HISS): 6.97 eV, indirect, from A to Γ. The least direct gap is 7.06 eV, at H. r²SCAN's own gap is 5.66 eV, from L to K, and its least direct gap is 5.75 eV."]}, "run_times": {"this_calculation": ["HISS single point with band energies (36 atoms, 16 k-points, bands at 2 k-points): 45 s on 16 vCPUs (AMD EPYC)."]}}